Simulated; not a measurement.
{"formula": "Na2BaVSe4", "space_group": "I-42m", "property": "Bader charges", "method": {"name": "r²SCAN+rVV10, with Bader's analysis of the density", "program": "our DFT code", "known_error": "In our tests on over 100 crystals, our DFT code's and VASP's mean charges of an element differed by 0.01 e in the median, and by about 0.3 e at most, in perchlorates, where our DFT code's match a calculation with all the electrons."}, "notes": ["A Bader charge is not an oxidation state: in a salt it's usually smaller, and in an alloy it also counts how the atoms share the space.", "Our own script averages the atoms' charges, and gives any maximum of the density on a bond between two like atoms of a non-metal or metalloid to those atoms.", "Electrons between the atoms, as in an electride, count as an atom's unless the density has a maximum there.", "The remaining notes are on the crystal's structure and ground state.", "Without a U, r²SCAN+rVV10 can turn an insulating sulfide or selenide with moments into a metal, as r²SCAN did GaV₄S₈ in our tests, though most such metals had no gap in HSE06 either.", "r²SCAN+rVV10 can give a metal moments that are too large, or that the real one lacks, and can choose the wrong order."], "caution": "The crystal's structure or ground state is in some doubt; see the notes after the results.", "structure": {"cell": {"a": 7.429, "c": 8.095}, "sites": [["Na", "4d", 0, 0.5, 0.25], ["Ba", "2a", 0, 0, 0], ["V", "2b", 0, 0, 0.5], ["Se", "8i", 0.1882, 0.1882, 0.344]], "relaxed_in": "r²SCAN+rVV10", "starting_structure": "a calculated one from the Alexandria database"}, "values": {"mean_charges_e": {"Na": 0.84, "Ba": 1.48, "V": 1.45, "Se": -1.15}, "mean_basin_volumes_Å3": {"Na": 10.4, "Ba": 28.9, "V": 11.4, "Se": 40.6}}, "ground_state": {"method": "r²SCAN+rVV10", "program": "our DFT code", "energy_above_hull_meV_per_atom": 62, "magnetic_order": "ferromagnetic", "kind_of_order_is_decided_in_this_method": false}, "notes_on_the_results": {"notes": ["The remaining notes are on the crystal's structure and ground state.", "The magnetic order is undecided, since the lowest states are too close to rank with confidence.", "The gap depends on the order: in r²SCAN+rVV10 and on the same k-points, another state, with opposed spins and no net moment, has a gap of 0.27 eV.", "The V ions lie on a symmetry axis and, by a rough count from the net moment, may have their d level partly filled, and no run started from a Jahn–Teller distortion that alternates from ion to ion. So r²SCAN+rVV10 could have missed a gap that needs such a distortion, or an order of the orbitals or charges."]}, "run_times": {"this_property": ["Our DFT code, r²SCAN+rVV10 single point with Bader charges (8 atoms, 384 k-points, spin-polarised): 48 s on 16 vCPUs (Intel Xeon)."]}}